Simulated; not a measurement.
{"formula": "BaGe2F6", "space_group": "C2/c", "property": "refractive index and optical absorption", "method": {"name": "r²SCAN by independent particles, moved to HSE06's gap, without excitons, local fields, phonons or spin–orbit coupling", "program": "dft", "known_error": "In our tests on 54 crystals with direct gaps over 1.2 eV, it missed the refractive index measured below the gap by 3% on average, while Abbe numbers were about a quarter too high, and absorption near the edge was often only half the measured."}, "notes": ["The onsets rest on HSE06's gap, which is too narrow in such halides, and leave out excitons, which lower a real edge and so take back part of that error. In our tests on five, that gap lay from 1.5 eV under the measured edge of absorption to 0.3 above it.", "The remaining notes are on the crystal's structure and ground state.", "The gap of a halide in r²SCAN is typically 25 to 35% too narrow, by our tests."], "values": {"refractive_index_at_long_wavelengths": 1.66, "electronic_permittivity": 2.77, "refractive_index_at_589_nm": 1.69, "refractive_index_at_589_nm_by_polarisation": {"perpendicular to the ab plane": 1.64, "along b": 1.68, "along a": 1.76}, "birefringence_at_long_wavelengths": 0.098, "birefringence_at_589_nm": 0.118, "abbe_number": 32, "onset_of_direct_absorption_at_1_per_μm_eV": 5.56, "onset_above_band_gap_eV": 0.2, "onset_of_direct_absorption_at_10_per_μm_eV": 5.65, "direct_absorption_at_589_nm_per_μm": 0, "efficiency_of_an_ideal_solar_cell_0.5_μm_thick_by_direct_absorption_percent": 0.0}, "structure": {"cell": {"a": 11.39, "b": 9.352, "c": 7.4, "beta": 130.69}, "sites": [["Ba", "4e", 0, 0.1603, 0.25], ["Ge", "8f", 0.1733, 0.4115, 0.8318], ["F", "8f", 0.1209, 0.0748, 0.0394], ["F", "8f", 0.1893, 0.3947, 0.4345], ["F", "8f", 0.2439, 0.3528, 0.1241]], "relaxed_in": "r²SCAN", "starting_structure": "a calculated one from the Alexandria database"}, "ground_state": {"method": "r²SCAN", "program": "dft", "energy_above_hull_meV_per_atom": 103, "magnetic_order": "none"}, "notes_on_the_results": {"notes": ["Every transition is moved up by 0.71 eV, which makes the least direct gap 5.36 eV, as in HSE06. That is also its band gap.", "The transition across r²SCAN's least direct gap, at Γ, is forbidden or nearly so: its Kane energy 2|p|²/m is under 0.01 eV. The first transition at that point whose mean Kane energy is 1 eV or more lies 0.34 eV higher.", "Some polarisation reaches 1 per μm at 5.52 eV, and at 5.64 eV all of them do, a spread of 0.13 eV. The first polarisation lies along b and the last nearly perpendicular to the ab plane, 90° apart.", "Up to 12 eV, the mean ε₂, smoothed by 0.1 eV, has peaks of 4.9 at 5.8 eV, 2.9 at 7.2 eV and 1.8 at 9.1 eV.", "The remaining notes are on the crystal's structure and ground state.", "Another structure of this formula, one from Alexandria in space group C2/c too but with its atoms arranged differently, lies 42 meV per atom below the crystal."]}, "run_times": {"this_property": ["HSE06 single point with band energies (18 atoms, 3×3×3 k-mesh, bands at 5 k-points): 15 s on 16 vCPUs (AMD EPYC).", "r²SCAN single point with independent-particle optics (18 atoms, 60 k-points, 151 bands, k·p interpolation between the k-points): 66 s on 4 vCPUs (AMD EPYC).", "r²SCAN single point with independent-particle optics (18 atoms, 60 k-points, 1 k-point for the optics, 48 empty bands): 25 s on 4 vCPUs (AMD EPYC).", "Together these used 10 vCPU-minutes."]}}